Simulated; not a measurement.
{"formula": "Fe3Ni", "space_group": "Pm-3m", "property": "relaxed structure and formation energy", "method": {"name": "r²SCAN", "program": "dft", "known_error": "On magnetic metals in our tests, it missed measured formation enthalpies by 0.08 eV per atom and volumes by 2% on average."}, "notes": ["A learned potential took the relaxation's first steps, and DFT finished it. No distortion of lower symmetry was looked for, except any that an order of spins or orbitals brings, so the crystal may be unstable against one.", "The hull is built from a list of measured and predicted phases of these elements, in the same method. Most of those were relaxed by a learned potential and then loosely by DFT, which in a few left the potential's cell as it was.", "In our tests the cohesive energies of 22 transition metals missed by 0.4 eV per atom on average, and a compound carries its elements' errors in proportion.", "The states at the Fermi level are averaged over about 0.1 eV.", "The formation energy is relative to ferromagnetic bcc Fe and ferromagnetic fcc Ni.", "r²SCAN puts the magnetic metals Cr, Fe and Co too low in energy beside many of their compounds, so one that has been made can seem unstable, most of all where that element is among its competing phases. In our tests, the formation energies of CoSb, Co₂P, Zr₂Co, HfCo₂, FeGe, FeSi and Cr₃Si lay about 0.1 to 0.2 eV per atom above measured ones, but those of Pt's alloys with Cr or Fe (CrPt₃, FePt, FePt₃ and Fe₃Pt) lay about as far below.", "r²SCAN can give a metal moments that are too large, or that the real one lacks, and can choose the wrong order."], "structure": {"cell": {"a": 3.599}, "sites": [["Fe", "3c", 0, 0.5, 0.5], ["Ni", "1a", 0, 0, 0]], "relaxed_in": "r²SCAN", "before_relaxation": {"source": "a calculated one from the Materials Project", "space_group": "Pm-3m", "cell": {"a": 3.585}, "sites": [["Fe", "3c", 0, 0.5, 0.5], ["Ni", "1a", 0, 0, 0]]}}, "values": {"formation_energy_eV_per_atom": 0.019, "energy_above_hull_meV_per_atom": 85, "cohesive_energy_eV_per_atom": 4.64, "band_gap_eV": 0.0, "states_at_fermi_level_per_eV_per_atom": 0.97, "unenhanced_sommerfeld_coefficient_mJ_per_K2_per_mol_of_atoms": 2.29, "density_g_per_cm3": 8.06, "volume_Å3_per_atom": 11.66, "magnetic_order": "ferromagnetic", "kind_of_order_is_decided_in_this_method": true, "net_moment_μB_per_formula_unit": 9.16, "dimensions_of_bonding": 3, "is_polar": false, "nearest_neighbours_Å": {"Fe–Fe": 2.55, "Fe–Ni": 2.55}, "neighbours": {"Fe": "8 Fe at 2.55 Å and 4 Ni at 2.55 Å [cuboctahedron]", "Ni": "12 Fe at 2.55 Å [cuboctahedron]"}, "shortest_distances_of_other_pairs_Å": {"Ni–Ni": 3.6}, "lowest_mixture_of_other_formulas": [{"formula": "Fe8Ni", "space_group": "I4/mmm", "share_of_atoms": 0.643, "formation_energy_eV_per_atom": -0.044, "structure_is_from": "Alexandria"}, {"formula": "FeNi", "space_group": "P4/mmm", "share_of_atoms": 0.357, "formation_energy_eV_per_atom": -0.105, "structure_is_from": "the Materials Project"}], "energy_above_that_mixture_meV_per_atom": 85}, "notes_on_the_results": {"notes": ["Another structure of this formula, one built by analogy with a form of Fe₃Co, in space group P4/mmm, lies 60 meV per atom below the crystal. That structure has a formation energy of −0.041 eV per atom and 11.5 Å³ per atom, and is listed with 4 atoms in its primitive cell. On its own mesh of k-points, that structure's gap is zero in r²SCAN (a full calculation may find another magnetic order)."]}, "run_times": {"relaxation_and_ground_state": ["The learned potential PET-OMat, first guess at the structure, which DFT may not use (4 atoms): 9 s on 4 vCPUs (AMD EPYC).", "r²SCAN single point, 11 runs: from 3 s (4 atoms, 256 k-points, spin-polarised) to 98 s (8 atoms, 968 k-points, spin-polarised) on 4 vCPUs (AMD EPYC), summing to 6.6 min.", "r²SCAN single point (16 atoms, 256 k-points, spin-polarised, light settings): 22 s on 16 vCPUs (AMD EPYC).", "r²SCAN relaxation (4 atoms, 864 k-points, spin-polarised, 5 steps): 28 s on 4 vCPUs (AMD EPYC).", "r²SCAN relaxation, 3 runs (spin-polarised): from 44 s (4 atoms, 4,394 k-points, 4 steps) to 3.4 min (8 atoms, 432 k-points, 10 steps) on 16 vCPUs (AMD EPYC), summing to 7.0 min.", "r²SCAN single point with band energies (4 atoms, 4,394 k-points, bands at 176 k-points, spin-polarised): 76 s on 4 vCPUs (AMD EPYC).", "Together these used 2.5 vCPU-hours."]}}